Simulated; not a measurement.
{"formula": "NiAlF5", "space_group": "Immm", "property": "band gap", "method": {"name": "HSE06, without phonons or spin–orbit coupling", "program": "dft", "known_error": "In our tests on 44 magnetic insulators of 3d metals, HSE06 missed the measured gap, mostly an edge of absorption, by 0.7 eV on average, and was usually too wide."}, "notes": ["Whether the gap is direct is judged in the zone of the magnetic cell, which is twice as large as the crystal's primitive cell and folds its bands.", "Excitations within a partly filled d shell can absorb light far below this gap.", "The remaining notes are on the crystal's structure and ground state.", "r²SCAN+U can choose the wrong magnetic order, or give one to a crystal that really has none."], "values": {"band_gap_eV": 5.94, "gap_type": "indirect, but nearly direct", "least_direct_gap_eV": 5.95, "sizes_of_the_largest_moments_within_atomic_spheres_μB": {"Ni": 1.76}}, "structure": {"cell": {"a": 3.498, "b": 6.135, "c": 7.398}, "sites": [["Ni", "2a", 0, 0, 0], ["Al", "2c", 0.5, 0.5, 0], ["F", "2d", 0.5, 0, 0.5], ["F", "4h", 0, 0.2984, 0.5], ["F", "4i", 0, 0, 0.259]], "relaxed_in": "r²SCAN+U (U = 2.4 eV on Ni)", "starting_structure": "a calculated one from the Materials Project"}, "ground_state": {"method": "r²SCAN+U", "program": "dft", "energy_above_hull_meV_per_atom": 67, "band_gap_eV": 4.77, "magnetic_order": "antiferromagnetic"}, "run_times": {"this_property": ["HSE06 single point with band energies (14 atoms, 45 k-points, bands at 5 k-points, spin-polarised): 21 s on 16 vCPUs (AMD EPYC)."]}}